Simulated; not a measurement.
{"formula": "Hg3PuS2Cl6", "space_group": "C2/m", "property": "effective masses", "method": {"name": "r²SCAN+rVV10 without spin–orbit coupling or phonons, as the bare bands' conductivity masses, averaged over each edge's carriers at 300 K", "program": "The DFT code and BoltzTraP2 26.3.1", "known_error": "We have no test on magnets or on bands as narrow as its electrons', whose masses depend strongly on the functional, and whose real carriers often hop as small polarons."}, "notes": ["A carrier's mass is the harmonic mean over directions.", "The distance to the next band is the least at one k-point, among the states within 0.1 eV of the edge.", "A density-of-states mass is that of one band with both spins which would hold as many carriers.", "The moments are held in their order, which a real crystal may have lost at 300 K. Another order, even of nearly the same energy, can halve or double a heavy mass.", "Values are capped at 50 mₑ. A heavier mass is only rough, and the interpolation's noise can make it far too light.", "In reality an actinide's 5f bands are much changed by spin–orbit coupling and by correlation, which are left out, so the figures for any edge that is made of them are only a rough guide.", "Coordinates of k are in the reciprocal axes of the conventional cell.", "The remaining notes are on the crystal's structure and ground state.", "A partly filled 5f shell has several states in r²SCAN, and a calculation can end in one that is up to 0.1 eV per atom above the lowest, with another gap and another ranking of the magnetic orders.", "r²SCAN puts the filled 5f levels of plutonium too high and the empty ones too low, so the real gap may be much wider than r²SCAN's, as it was by 1.5 to 2 eV in our tests of three dioxides.", "r²SCAN+rVV10 can choose the wrong magnetic order, or give one to a crystal that really has none."], "caution": "Some of these results are doubtful; see the notes after them.", "values": {"electron_mass_mₑ": 50, "electron_masses_by_direction_mₑ": {"at 3° from a": 29, "along b": "over 50", "at 3° from the normal to the ab plane": "over 50"}, "electron_density_of_states_mass_mₑ": 14, "effective_density_of_conduction_states_at_300_K_per_cm3": 1.3e+21, "conduction_bottom_at": "zone-boundary point k = (1, 0, 0)", "distance_to_the_next_conduction_band_of_its_spin_eV": 0.2, "distance_to_the_conduction_bottom_of_the_other_spin_eV": 0.91, "hole_mass_mₑ": 2.2, "hole_masses_by_direction_mₑ": {"at 25° from [101]": 1.2, "along b": 3.4, "at 21° from [10−1]": 4.0}, "hole_density_of_states_mass_mₑ": 1.6, "effective_density_of_valence_states_at_300_K_per_cm3": 5.1e+19, "valence_top_at": "zone-boundary point k = (1, 0, 0)", "distance_to_the_next_valence_band_of_its_spin_eV": 0.04, "distance_to_the_valence_top_of_the_other_spin_eV": 0.29}, "structure": {"cell": {"a": 14.873, "b": 7.448, "c": 6.396, "beta": 113.55}, "sites": [["Hg", "2a", 0, 0, 0], ["Hg", "4e", 0.25, 0.25, 0], ["Pu", "2d", 0, 0.5, 0.5], ["S", "4i", 0.175, 0, 0.1148], ["Cl", "4i", 0.4051, 0, 0.0523], ["Cl", "8j", 0.1175, 0.251, 0.4823]], "relaxed_in": "r²SCAN+rVV10", "starting_structure": "a calculated one from the Alexandria database"}, "ground_state": {"method": "r²SCAN+rVV10", "program": "dft", "energy_above_hull_meV_per_atom": 70, "magnetic_order": "ferromagnetic", "kind_of_order_is_decided_in_this_method": false}, "notes_on_the_results": {"notes": ["Electrons, whose edge lies at the zone-boundary point k = (1, 0, 0): 29.3 mₑ at 3° from a, 60 along b and 100 at 3° from the normal to the ab plane, with a harmonic mean of 49.6. Their density-of-states mass, that of one band with both spins which would hold as many carriers as all their valleys do, is 13.7 mₑ. At the edge's own wavevector, the next band of its spin lies 0.32 eV higher. Among the states within 0.1 eV of the edge, that vertical distance falls to about 0.20 eV. The other spin's edge lies about 0.91 eV higher.", "The gap of these bands, 1.00 eV, is well under HSE06's, 2.09, so their edges may be other states than the real ones, or have other shapes.", "The remaining notes are on the crystal's structure and ground state.", "The ground state's moments on plutonium are the spins alone, without the orbital moments that spin–orbit coupling brings. The real moments on plutonium, and their order, may be quite different, or they may vanish.", "The magnetic order is undecided, since the lowest states are too close to rank with confidence.", "The gap depends on the order: in r²SCAN+rVV10 and on the same k-points, another state, with opposed spins and no net moment, has a gap that is 0.12 eV wider."]}, "run_times": {"this_property": ["r²SCAN+rVV10 single point with band energies, 6 runs (12 atoms, 128 k-points, spin-polarised): from 81 s (bands at 1 k-point) to 2.5 min (bands at 320 k-points) on 16 vCPUs (Intel Xeon), summing to 13 min.", "BoltzTraP2, band interpolation and Boltzmann transport (12 atoms, 7 bands, 567 irreducible k-points): 6 s on 4 vCPUs (AMD EPYC).", "Together these used 3.4 vCPU-hours."]}}